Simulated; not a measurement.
{"material": "amorphous As₄₀In₉Se₅₁", "family": "selector and phase-change alloys", "design": {"base": "Se", "second": "In", "second_percent": 9, "third": "As", "third_percent": 40, "fourth": null, "fourth_percent": 0}, "nominal_atomic_percent": {"As": 40.0, "In": 9.0, "Se": 51.0}, "method": "A learned potential (a NEP) cooled 6 melts of about 100 atoms (starting temperature 1200 K) at 0.7 K/ps, under 0.3 GPa, and another, PET-MAD, annealed them. r²SCAN+rVV10 then relaxed each glass's atoms and volume at 0 K. The melts were cooled under a load, which was chosen to bring six trial glasses near their measured densities. So fast a quench leaves more disorder than a real glass has, and the composition may really crystallise or unmix. VASP then calculated the cells in r²SCAN+rVV10 at one k-point, without spin. A learned potential proposes how the ions follow a strain or a field, and directions in which it slides are pinned. That can leave one cell's modulus a fifth too high. The moduli are Voigt's averages, an upper bound. Neighbours are counted within 0.4 Å of the sum of their covalent radii but not across four-membered rings, and their means are over the atoms. The mean bond length averages each kind of bond's median. The formation energy is from the elements' crystals and molecules, with no correction. The electrons' responses are plain r²SCAN's. The spectrum is of independent electrons on a finer mesh, with the empty bands raised by HSE06's shift. Tauc's line is fitted where α is 100,000 to 400,000 per cm. The index is at 1550 nm, from that spectrum alone. The index leaves out the defects' absorption, below the Tauc gap or under 0.25 eV in r²SCAN. A nearly gapless cell's index can be a fifth from the others'.", "check_against_measurements": {"summary": "Against measurements on chalcogenide films and glasses, this method's mean error, and its root-mean-square error in a change, were: density 3% low and 4% (32 cases, and 1 with no value); Young's modulus 14% low and 20% (32 cases); index 7% high and 11% (18 cases); dielectric constant κ 4% high and 24% (8 cases, and 2 with no value); Tauc gap 22% low and 29% (27 cases). Over amorphous materials of all sorts, they were 1% high and 2% for 50 bond lengths, and 1% high and 13% for 53 coordination numbers. Between like materials the Tauc gap did no better than predicting no change. There were too few cases to judge dielectric constant κ. No formation energy or thermal conductivity was compared.", "properties": {"density": {"bar": "met", "least_change_taken_as_resolved": "10%"}, "Young's modulus": {"bar": "missed, with an error in a change of 20%, against a bar of 13% and 44% for predicting no change", "least_change_taken_as_resolved": "22%"}, "refractive index": {"bar": "missed, with an error in a change of 11%, against a bar of 3.5% and 22% for predicting no change", "least_change_taken_as_resolved": "13%"}, "mean bond length": {"bar": "missed, with an error in a change of 2.7% among films, against a bar of 2% and 22% for predicting no change", "least_change_taken_as_resolved": "4%"}, "mean coordination number": {"bar": "missed, with an error in a change of 13% (15% among films), against a bar of 10% and 69% for predicting no change", "least_change_taken_as_resolved": "17%"}}, "failed": {"Tauc gap, between like materials": "an error in a change of 29%, against a bar of 9% and 24% for predicting no change"}}, "remarks": ["Tauc's line is fitted to the cells' mean r²SCAN spectrum of independent electrons, raised by that much, where α is 100,000 to 400,000 cm⁻¹."], "density_g_per_cm3": {"mean": 4.761, "standard_error": 0.019, "cells": 6}, "youngs_modulus_gpa": {"mean": 21.63, "standard_error": 0.916, "cells": 5}, "refractive_index": {"mean": 3.026, "standard_error": 0.011, "cells": 4}, "static_dielectric_constant": {"mean": 13.501, "standard_error": 0.419, "cells": 3}, "tauc_gap_ev": {"mean": 1.352, "standard_error": 0.031, "cells": 4}, "mean_coordination": {"mean": 2.733, "standard_error": 0.02, "cells": 6}, "mean_bond_length_angstrom": {"mean": 2.506, "standard_error": 0.004, "cells": 6}, "formation_energy_ev_per_atom": {"mean": -0.13, "standard_error": 0.004, "cells": 6}, "neighbours": {"As": {"As": {"number": 1.158, "median_distance_angstrom": 2.507}, "Se": {"number": 1.854, "median_distance_angstrom": 2.422}}, "In": {"As": {"number": 0.056, "median_distance_angstrom": 2.676}, "Se": {"number": 4.315, "median_distance_angstrom": 2.663}}, "Se": {"As": {"number": 1.454, "median_distance_angstrom": 2.422}, "In": {"number": 0.761, "median_distance_angstrom": 2.663}}}, "spectrum": {"note": "Near and below the gap it includes the defect states that so fast a quench leaves.", "photon_energy_ev": [0.4, 0.9, 1.4, 1.9, 2.4, 2.9, 3.4, 3.9, 4.4], "epsilon_2": [0.0, 1.629, 0.973, 2.549, 5.485, 8.134, 9.876, 10.701, 10.946]}, "notes_on_the_results": {"remarks": ["Cell 2 gave no response to a field. Its gap in r²SCAN is under 0.25 eV, which is too narrow for a finite field.", "Cell 3 gave no elastic constants. They came out unstable, which this method's noise can cause.", "HSE06's highest filled and lowest empty levels at Γ, which may be a defect's, lie 1.66, 0.24, 1.46, 1.04 eV apart in the cells. It puts the six levels on each side of the gap 0.43 eV further apart, on average, than r²SCAN does.", "The cells' own indices are 3.039, 3.051, 3.005, 3.008, and those cells' mean density is 4.762 g/cm³."]}, "run_times": ["melt and quench on a learned NEP in LAMMPS, and an anneal on PET-MAD-S 1.6, 6 runs (98 to 102 atoms): 698 to 761 s each on 4 vCPUs (Intel Xeon).", "r²SCAN+rVV10 relaxation in VASP, 6 runs (98 to 102 atoms): 623 to 1,268 s each on 16 vCPUs (AMD EPYC, Intel Xeon).", "r²SCAN response to a field in VASP, 3 runs (98 to 102 atoms): 924 to 1,505 s each on 16 vCPUs (AMD EPYC, Intel Xeon).", "r²SCAN+rVV10 force constants in VASP, 3 runs (98 to 102 atoms): 378 to 443 s each on 16 vCPUs (AMD EPYC, Intel Xeon).", "r²SCAN+rVV10 elastic constants in VASP, 5 runs (98 to 102 atoms): 574 to 1,087 s each on 16 vCPUs (AMD EPYC, Intel Xeon).", "HSE06 levels in VASP, 4 runs (98 to 102 atoms): 116 to 168 s each on 16 vCPUs (AMD EPYC, Intel Xeon).", "r²SCAN optical spectrum in VASP, 4 runs (98 to 102 atoms): 387 to 651 s each on 16 vCPUs (AMD EPYC, Intel Xeon).", "r²SCAN response to a field in VASP, with no result: 57 s on 16 vCPUs (Intel Xeon).", "r²SCAN+rVV10 elastic constants in VASP, with no result: 1,040 s on 16 vCPUs (AMD EPYC)."]}